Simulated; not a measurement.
{"material": "amorphous TaYO₄ on GaN", "family": "amorphous insulators on GaN and silicon carbide", "design": {"channel": "GaN", "host": "Y", "guest": "Ta", "share": 0.5, "nitrogen": 0}, "what": "one periodic stack of amorphous TaYO₄ and GaN(0001), with two interfaces", "formula": "Ga120Ta17Y17H18N120O77", "method": "Quenched from the melt with the learned potential PET-MAD, and partly relaxed in r²SCAN with the channel's inner planes held. The barriers use this stack's line-up, HSE06 edges for the channel, and dielectric-dependent PBE0 edges for the vibrating glass. The channel is two mirrored halves, whose backs are capped with hydrogen and face each other across a gap.", "check_against_measurements": {"summary": "Barriers for holes were compared with 18 photoemission values from three groups, mostly of simple oxides on GaN. A change of insulator within one group's values was 0.63 eV off, against 1.03 eV for predicting no change, but among the metal oxides alone it was hardly better than predicting no change. Barriers for electrons failed the same check (1.6 eV off, no better than no change), and oxynitrides, the interface's own dipole and the other properties are unchecked.", "properties": {"barrier for holes": {"bar": "missed, with an error in a change of 0.63 eV, where 0.5 was allowed and predicting no change gives 1.03", "least_change_taken_as_resolved": "0.65 eV"}}, "failed": {"barrier for electrons": "an error in a change of 1.63 eV, against a bar of 0.50 and 1.60 for predicting no change"}}, "known_limit": "Against 12 measured cases on GaN and SiC, ten of this method's conduction edges were within about 0.8 eV, as often high as low. MgO's was about 3 eV too low, and that of an oxide of Al and Ti 1.5 eV too high. So a change in the barrier for electrons between insulators was no better than predicting none.", "caveats": ["By our own rule, a cell is partly crystallised if its cations' strongest Bragg peak is over half a perfect crystal's. Glassy ones have 0.15 to 0.4 of it, and some lie between.", "The hybrid's gaps of these glasses can miss those of real films by about 2 eV either way. Silica's is 9.9 eV against a measured 8.9 (Afanas'ev and Stesmans, 2000), and MgO's barriers on GaN are 2.3 eV for holes and 0.1 for electrons, against a measured 1.2 and 2.8 (Supardan and colleagues, 2019)."], "against_photoemission": "This very pair wasn't compared. In the check's Ta₂O₅ on GaN, the insulator's conduction edge over the channel's valence edge is 0.78 eV above one group's measured value, and the barrier for holes is 0.44 eV above one group's measured value. This design may miss by another amount.", "quench_ps": 13.8, "partly_crystallised": false, "strongest_bragg_peak_of_the_cations": 0.2, "barriers_ev": {"electrons": 1.95, "holes": 0.83}, "r2scan_gap_at_one_k_point_ev": 2.232, "largest_force_left_ev_angstrom": 0.026, "structure_from_learned_potential": {"lattice_angstrom": [[9.567, 5.524, 0.0], [-9.567, 5.524, 0.0], [0.0, 0.0, 45.705]], "sites_fractional": [["Ga", 0.0099, 0.5018, 0.6148], ["Ga", 0.1612, 0.834, 0.6123], ["Ga", 0.9959, 0.0012, 0.6148], ["Ga", 0.16, 0.3297, 0.6135], ["Ga", 0.3324, 0.6697, 0.6068], ["Ga", 0.3265, 0.1673, 0.6147], ["Ga", 0.4908, 0.5016, 0.6152], ["Ga", 0.6691, 0.8316, 0.6165], ["Ga", 0.5023, 0.0171, 0.6168], ["Ga", 0.6734, 0.3415, 0.6131], ["Ga", 0.8325, 0.6669, 0.616], ["Ga", 0.8289, 0.1668, 0.6129], ["N", 0.1676, 0.6709, 0.5979], ["N", 0.3318, 0.0026, 0.6003], ["N", 0.162, 0.166, 0.5991], ["N", 0.325, 0.4987, 0.5987], ["N", 0.5026, 0.8414, 0.6036], ["N", 0.498, 0.3357, 0.6018], ["N", 0.6634, 0.6651, 0.6008], ["N", 0.8287, 0.9988, 0.6], ["N", 0.6658, 0.1707, 0.5991], ["N", 0.8431, 0.5067, 0.6001], ["N", 0.9941, 0.8353, 0.6], ["N", 0.9958, 0.3312, 0.5997], ["Ga", 0.1649, 0.6667, 0.5557], ["Ga", 0.3336, 0.0007, 0.5576], ["Ga", 0.1658, 0.1659, 0.557], ["Ga", 0.3324, 0.4981, 0.5561], ["Ga", 0.503, 0.8369, 0.5576], ["Ga", 0.4996, 0.3334, 0.558], ["Ga", 0.6669, 0.6666, 0.558], ["Ga", 0.8333, 0.9997, 0.5575], ["Ga", 0.6666, 0.1672, 0.5569], ["Ga", 0.8352, 0.5016, 0.5576], ["Ga", 0.9982, 0.8335, 0.5574], ["Ga", 0.9994, 0.3332, 0.5571], ["N", 0.0, 0.5, 0.5431], ["N", 0.1667, 0.8333, 0.5431], ["N", 0.0, 0.0, 0.5431], ["N", 0.1667, 0.3333, 0.5431], ["N", 0.3333, 0.6667, 0.5431], ["N", 0.3333, 0.1667, 0.5431], ["N", 0.5, 0.5, 0.5431], ["N", 0.6667, 0.8333, 0.5431], ["N", 0.5, 0.0, 0.5431], ["N", 0.6667, 0.3333, 0.5431], ["N", 0.8333, 0.6667, 0.5431], ["N", 0.8333, 0.1667, 0.5431], ["Ga", 0.0, 0.5, 0.5002], ["Ga", 0.1667, 0.8333, 0.5002], ["Ga", 0.0, 0.0, 0.5002], ["Ga", 0.1667, 0.3333, 0.5002], ["Ga", 0.3333, 0.6667, 0.5002], ["Ga", 0.3333, 0.1667, 0.5002], ["Ga", 0.5, 0.5, 0.5002], ["Ga", 0.6667, 0.8333, 0.5002], ["Ga", 0.5, 0.0, 0.5002], ["Ga", 0.6667, 0.3333, 0.5002], ["Ga", 0.8333, 0.6667, 0.5002], ["Ga", 0.8333, 0.1667, 0.5002], ["N", 0.1667, 0.6667, 0.4862], ["N", 0.3333, 1.0, 0.4862], ["N", 0.1667, 0.1667, 0.4862], ["N", 0.3333, 0.5, 0.4862], ["N", 0.5, 0.8333, 0.4862], ["N", 0.5, 0.3333, 0.4862], ["N", 0.6667, 0.6667, 0.4862], ["N", 0.8333, 1.0, 0.4862], ["N", 0.6667, 0.1667, 0.4862], ["N", 0.8333, 0.5, 0.4862], ["N", 0.0, 0.8333, 0.4862], ["N", 1.0, 0.3333, 0.4862], ["Ga", 0.1667, 0.6667, 0.4434], ["Ga", 0.3333, 1.0, 0.4434], ["Ga", 0.1667, 0.1667, 0.4434], ["Ga", 0.3333, 0.5, 0.4434], ["Ga", 0.5, 0.8333, 0.4434], ["Ga", 0.5, 0.3333, 0.4434], ["Ga", 0.6667, 0.6667, 0.4434], ["Ga", 0.8333, 1.0, 0.4434], ["Ga", 0.6667, 0.1667, 0.4434], ["Ga", 0.8333, 0.5, 0.4434], ["Ga", 0.0, 0.8333, 0.4434], ["Ga", 1.0, 0.3333, 0.4434], ["N", 0.0, 0.5, 0.4294], ["N", 0.1667, 0.8333, 0.4294], ["N", 0.0, 0.0, 0.4294], ["N", 0.1667, 0.3333, 0.4294], ["N", 0.3333, 0.6667, 0.4294], ["N", 0.3333, 0.1667, 0.4294], ["N", 0.5, 0.5, 0.4294], ["N", 0.6667, 0.8333, 0.4294], ["N", 0.5, 0.0, 0.4294], ["N", 0.6667, 0.3333, 0.4294], ["N", 0.8333, 0.6667, 0.4294], ["N", 0.8333, 0.1667, 0.4294], ["Ga", 0.0, 0.5, 0.3866], ["Ga", 0.1667, 0.8333, 0.3866], ["Ga", 0.0, 0.0, 0.3866], ["Ga", 0.1667, 0.3333, 0.3866], ["Ga", 0.3333, 0.6667, 0.3866], ["Ga", 0.3333, 0.1667, 0.3866], ["Ga", 0.5, 0.5, 0.3866], ["Ga", 0.6667, 0.8333, 0.3866], ["Ga", 0.5, 0.0, 0.3866], ["Ga", 0.6667, 0.3333, 0.3866], ["Ga", 0.8333, 0.6667, 0.3866], ["Ga", 0.8333, 0.1667, 0.3866], ["N", 0.1667, 0.6667, 0.3726], ["N", 0.3333, 1.0, 0.3726], ["N", 0.1667, 0.1667, 0.3726], ["N", 0.3333, 0.5, 0.3726], ["N", 0.5, 0.8333, 0.3726], ["N", 0.5, 0.3333, 0.3726], ["N", 0.6667, 0.6667, 0.3726], ["N", 0.8333, 1.0, 0.3726], ["N", 0.6667, 0.1667, 0.3726], ["N", 0.8333, 0.5, 0.3726], ["N", 0.0, 0.8333, 0.3726], ["N", 1.0, 0.3333, 0.3726], ["H", 0.3333, 1.0, 0.3503], ["H", 0.1667, 0.1667, 0.3503], ["H", 0.3333, 0.5, 0.3503], ["H", 0.5, 0.8333, 0.3503], ["H", 0.6667, 0.6667, 0.3503], ["H", 0.6667, 0.1667, 0.3503], ["H", 0.8333, 0.5, 0.3503], ["H", 0.0, 0.8333, 0.3503], ["H", 1.0, 0.3333, 0.3503], ["Ga", 0.9998, 0.5032, 0.0025], ["Ga", 0.1695, 0.8348, 0.0001], ["Ga", 0.0006, 0.0018, 0.9997], ["Ga", 0.1688, 0.3393, 0.9991], ["Ga", 0.3338, 0.6696, 0.0], ["Ga", 0.3332, 0.1653, 0.0022], ["Ga", 0.5013, 0.5017, 0.0013], ["Ga", 0.6663, 0.8341, 0.0012], ["Ga", 0.5018, 0.0055, 0.9994], ["Ga", 0.6678, 0.3396, 0.0018], ["Ga", 0.8346, 0.6699, 0.0005], ["Ga", 0.8378, 0.1709, 0.9983], ["N", 0.1675, 0.6674, 0.0145], ["N", 0.3347, 0.0007, 0.0149], ["N", 0.166, 0.17, 0.0128], ["N", 0.3353, 0.5038, 0.0138], ["N", 0.5013, 0.8373, 0.0137], ["N", 0.4984, 0.3344, 0.0154], ["N", 0.6671, 0.6674, 0.0145], ["N", 0.834, 0.0031, 0.0134], ["N", 0.6704, 0.1712, 0.0127], ["N", 0.8351, 0.5051, 0.015], ["N", 0.0031, 0.8365, 0.0137], ["N", 0.0016, 0.3361, 0.0143], ["Ga", 0.1672, 0.667, 0.0571], ["Ga", 0.3337, 0.9997, 0.0572], ["Ga", 0.1662, 0.1673, 0.0565], ["Ga", 0.3334, 0.5005, 0.0567], ["Ga", 0.5001, 0.8339, 0.0566], ["Ga", 0.4998, 0.3336, 0.0575], ["Ga", 0.6668, 0.6665, 0.0572], ["Ga", 0.8337, 0.001, 0.0565], ["Ga", 0.6675, 0.1669, 0.0562], ["Ga", 0.8337, 0.5009, 0.0575], ["Ga", 0.0008, 0.8339, 0.0566], ["Ga", 0.0001, 0.3332, 0.0568], ["N", 0.0, 0.5, 0.0708], ["N", 0.1667, 0.8333, 0.0708], ["N", 0.0, 0.0, 0.0708], ["N", 0.1667, 0.3333, 0.0708], ["N", 0.3333, 0.6667, 0.0708], ["N", 0.3333, 0.1667, 0.0708], ["N", 0.5, 0.5, 0.0708], ["N", 0.6667, 0.8333, 0.0708], ["N", 0.5, 0.0, 0.0708], ["N", 0.6667, 0.3333, 0.0708], ["N", 0.8333, 0.6667, 0.0708], ["N", 0.8333, 0.1667, 0.0708], ["Ga", 0.0, 0.5, 0.1136], ["Ga", 0.1667, 0.8333, 0.1136], ["Ga", 0.0, 0.0, 0.1136], ["Ga", 0.1667, 0.3333, 0.1136], ["Ga", 0.3333, 0.6667, 0.1136], ["Ga", 0.3333, 0.1667, 0.1136], ["Ga", 0.5, 0.5, 0.1136], ["Ga", 0.6667, 0.8333, 0.1136], ["Ga", 0.5, 0.0, 0.1136], ["Ga", 0.6667, 0.3333, 0.1136], ["Ga", 0.8333, 0.6667, 0.1136], ["Ga", 0.8333, 0.1667, 0.1136], ["N", 0.1667, 0.6667, 0.1277], ["N", 0.3333, 1.0, 0.1277], ["N", 0.1667, 0.1667, 0.1277], ["N", 0.3333, 0.5, 0.1277], ["N", 0.5, 0.8333, 0.1277], ["N", 0.5, 0.3333, 0.1277], ["N", 0.6667, 0.6667, 0.1277], ["N", 0.8333, 1.0, 0.1277], ["N", 0.6667, 0.1667, 0.1277], ["N", 0.8333, 0.5, 0.1277], ["N", 0.0, 0.8333, 0.1277], ["N", 1.0, 0.3333, 0.1277], ["Ga", 0.1667, 0.6667, 0.1705], ["Ga", 0.3333, 1.0, 0.1705], ["Ga", 0.1667, 0.1667, 0.1705], ["Ga", 0.3333, 0.5, 0.1705], ["Ga", 0.5, 0.8333, 0.1705], ["Ga", 0.5, 0.3333, 0.1705], ["Ga", 0.6667, 0.6667, 0.1705], ["Ga", 0.8333, 1.0, 0.1705], ["Ga", 0.6667, 0.1667, 0.1705], ["Ga", 0.8333, 0.5, 0.1705], ["Ga", 0.0, 0.8333, 0.1705], ["Ga", 1.0, 0.3333, 0.1705], ["N", 0.0, 0.5, 0.1845], ["N", 0.1667, 0.8333, 0.1845], ["N", 0.0, 0.0, 0.1845], ["N", 0.1667, 0.3333, 0.1845], ["N", 0.3333, 0.6667, 0.1845], ["N", 0.3333, 0.1667, 0.1845], ["N", 0.5, 0.5, 0.1845], ["N", 0.6667, 0.8333, 0.1845], ["N", 0.5, 0.0, 0.1845], ["N", 0.6667, 0.3333, 0.1845], ["N", 0.8333, 0.6667, 0.1845], ["N", 0.8333, 0.1667, 0.1845], ["Ga", 0.0, 0.5, 0.2273], ["Ga", 0.1667, 0.8333, 0.2273], ["Ga", 0.0, 0.0, 0.2273], ["Ga", 0.1667, 0.3333, 0.2273], ["Ga", 0.3333, 0.6667, 0.2273], ["Ga", 0.3333, 0.1667, 0.2273], ["Ga", 0.5, 0.5, 0.2273], ["Ga", 0.6667, 0.8333, 0.2273], ["Ga", 0.5, 0.0, 0.2273], ["Ga", 0.6667, 0.3333, 0.2273], ["Ga", 0.8333, 0.6667, 0.2273], ["Ga", 0.8333, 0.1667, 0.2273], ["N", 0.1667, 0.6667, 0.2413], ["N", 0.3333, 1.0, 0.2413], ["N", 0.1667, 0.1667, 0.2413], ["N", 0.3333, 0.5, 0.2413], ["N", 0.5, 0.8333, 0.2413], ["N", 0.5, 0.3333, 0.2413], ["N", 0.6667, 0.6667, 0.2413], ["N", 0.8333, 1.0, 0.2413], ["N", 0.6667, 0.1667, 0.2413], ["N", 0.8333, 0.5, 0.2413], ["N", 0.0, 0.8333, 0.2413], ["N", 1.0, 0.3333, 0.2413], ["H", 0.3333, 1.0, 0.2636], ["H", 0.1667, 0.1667, 0.2636], ["H", 0.3333, 0.5, 0.2636], ["H", 0.5, 0.8333, 0.2636], ["H", 0.6667, 0.6667, 0.2636], ["H", 0.6667, 0.1667, 0.2636], ["H", 0.8333, 0.5, 0.2636], ["H", 0.0, 0.8333, 0.2636], ["H", 1.0, 0.3333, 0.2636], ["O", 0.0678, 0.3099, 0.7597], ["Y", 0.1959, 0.4593, 0.7934], ["O", 0.8024, 0.1421, 0.6533], ["O", 0.802, 0.6505, 0.8393], ["Y", 0.3748, 0.2437, 0.7319], ["O", 0.6839, 0.2633, 0.8378], ["O", 0.3542, 0.1693, 0.9618], ["O", 0.5543, 0.3701, 0.6978], ["O", 0.5035, 0.0735, 0.6556], ["O", 0.3768, 0.4731, 0.8242], ["O", 0.8981, 0.3834, 0.9067], ["Y", 0.2939, 0.9679, 0.6802], ["O", 0.9203, 0.9176, 0.7446], ["O", 0.8414, 0.7103, 0.9057], ["O", 0.4571, 0.5284, 0.6529], ["Y", 0.2583, 0.0837, 0.7987], ["O", 0.2705, 0.6396, 0.8309], ["O", 0.1838, 0.7752, 0.707], ["O", 0.0508, 0.7626, 0.7599], ["Ta", 0.9936, 0.1394, 0.8428], ["O", 0.982, 0.0202, 0.6555], ["O", 0.9616, 0.9404, 0.8567], ["O", 0.4859, 0.8553, 0.8541], ["Ta", 0.0078, 0.3679, 0.9387], ["O", 0.6609, 0.9779, 0.7038], ["O", 0.306, 0.6101, 0.7568], ["Ta", 0.1818, 0.7008, 0.745], ["Ta", 0.601, 0.2265, 0.7978], ["O", 0.1739, 0.878, 0.8178], ["O", 0.6993, 0.8363, 0.6574], ["Y", 0.6332, 0.601, 0.6819], ["O", 0.7836, 0.0302, 0.8488], ["Ta", 0.8145, 0.7717, 0.8681], ["Y", 0.9912, 0.674, 0.8087], ["O", 0.7517, 0.2704, 0.7111], ["Ta", 0.3535, 0.8492, 0.9389], ["O", 0.9805, 0.9797, 0.9589], ["O", 0.585, 0.7178, 0.814], ["O", 0.6813, 0.8172, 0.961], ["Y", 0.262, 0.8323, 0.8558], ["O", 0.4931, 0.004, 0.9589], ["Y", 0.5613, 0.0167, 0.7428], ["O", 0.5585, 0.4036, 0.8619], ["Y", 0.8182, 0.5101, 0.9295], ["O", 0.1985, 0.0647, 0.7064], ["O", 0.0526, 0.6364, 0.8544], ["Y", 0.0568, 0.4524, 0.8681], ["O", 0.5848, 0.8326, 0.7601], ["O", 0.2005, 0.8286, 0.9611], ["O", 0.1414, 0.8113, 0.6514], ["Ta", 0.4406, 0.6564, 0.844], ["O", 0.7126, 0.3545, 0.6521], ["O", 0.1539, 0.3101, 0.6536], ["O", 0.1706, 0.3775, 0.9593], ["Y", 0.704, 0.9444, 0.8008], ["Ta", 0.6152, 0.2454, 0.6848], ["Ta", 0.8619, 0.7246, 0.7454], ["O", 0.632, 0.7455, 0.8692], ["O", 0.3889, 0.1184, 0.8644], ["Ta", 0.8008, 0.0123, 0.6785], ["O", 0.3428, 0.6853, 0.9592], ["O", 0.9782, 0.4952, 0.9607], ["O", 0.2494, 0.3219, 0.7053], ["Y", 0.3628, 0.5437, 0.9265], ["O", 0.4421, 0.6294, 0.7053], ["O", 0.4577, 0.153, 0.7666], ["Ta", 0.4781, 0.3231, 0.9411], ["O", 0.277, 0.1407, 0.6541], ["Y", 0.2349, 0.492, 0.6839], ["O", 0.0629, 0.5532, 0.779], ["Ta", 0.9825, 0.1089, 0.7572], ["O", 0.6612, 0.381, 0.963], ["O", 0.2825, 0.8597, 0.903], ["O", 0.5887, 0.0506, 0.7953], ["O", 0.5025, 0.8204, 0.9133], ["Ta", 0.6348, 0.9379, 0.8845], ["O", 0.8651, 0.6047, 0.7171], ["O", 0.793, 0.6481, 0.7822], ["O", 0.8782, 0.2018, 0.9584], ["Ta", 0.5734, 0.2439, 0.8711], ["O", 0.9384, 0.0525, 0.798], ["Ta", 0.8307, 0.8412, 0.9392], ["O", 0.086, 0.5205, 0.7172], ["O", 0.1584, 0.4913, 0.9116], ["O", 0.4699, 0.281, 0.8117], ["O", 0.0819, 0.5204, 0.6524], ["O", 0.3692, 0.5403, 0.8775], ["Y", 0.3289, 0.3195, 0.8628], ["O", 0.1752, 0.1708, 0.8308], ["O", 0.3426, 0.8607, 0.7544], ["O", 0.6095, 0.3268, 0.9114], ["Y", 0.9105, 0.3667, 0.7463], ["O", 0.681, 0.6845, 0.7282], ["O", 0.0727, 0.2394, 0.877], ["Y", 0.9992, 0.6286, 0.6789], ["O", 0.9665, 0.1147, 0.7054], ["O", 0.7484, 0.3671, 0.7782], ["Ta", 0.4923, 0.6501, 0.7447], ["O", 0.8078, 0.1144, 0.7571], ["O", 0.0241, 0.3186, 0.8273], ["Ta", 0.1422, 0.1613, 0.6803], ["O", 0.4868, 0.4846, 0.9599], ["O", 0.3667, 0.3411, 0.9125], ["O", 0.1801, 0.1495, 0.7627], ["O", 0.8372, 0.6834, 0.9598], ["O", 0.4651, 0.1053, 0.7106], ["O", 0.6261, 0.0992, 0.889], ["Y", 0.5923, 0.5183, 0.8078], ["O", 0.8233, 0.6498, 0.656], ["O", 0.7937, 0.9275, 0.906], ["O", 0.4736, 0.4873, 0.7639]]}, "structure_after_r2scan": {"lattice_angstrom": [[9.567, 5.524, 0.0], [-9.567, 5.524, 0.0], [0.0, 0.0, 45.705]], "sites_fractional": [["Ga", 0.0109, 0.4986, 0.6144], ["Ga", 0.1611, 0.831, 0.6124], ["Ga", 0.9962, 0.999, 0.6145], ["Ga", 0.1606, 0.3267, 0.6138], ["Ga", 0.3311, 0.6665, 0.6074], ["Ga", 0.3266, 0.1635, 0.6147], ["Ga", 0.492, 0.4988, 0.6152], ["Ga", 0.6696, 0.8288, 0.6162], ["Ga", 0.5022, 0.0128, 0.6164], ["Ga", 0.6725, 0.3382, 0.613], ["Ga", 0.833, 0.6641, 0.6161], ["Ga", 0.8288, 0.1636, 0.6132], ["N", 0.1672, 0.6683, 0.5977], ["N", 0.3319, 0.9994, 0.6002], ["N", 0.1628, 0.1635, 0.5991], ["N", 0.3257, 0.4965, 0.5991], ["N", 0.5022, 0.8378, 0.6033], ["N", 0.4977, 0.3324, 0.6015], ["N", 0.6641, 0.6626, 0.6006], ["N", 0.8292, 0.9968, 0.5998], ["N", 0.6663, 0.1682, 0.5991], ["N", 0.8431, 0.5033, 0.6002], ["N", 0.9945, 0.8331, 0.6], ["N", 0.9964, 0.3278, 0.5997], ["Ga", 0.1652, 0.6667, 0.5558], ["Ga", 0.3335, 0.0003, 0.5576], ["Ga", 0.1659, 0.1657, 0.5571], ["Ga", 0.3324, 0.4979, 0.5564], ["Ga", 0.5027, 0.8364, 0.5577], ["Ga", 0.4994, 0.333, 0.5581], ["Ga", 0.667, 0.6662, 0.558], ["Ga", 0.8333, 0.9996, 0.5575], ["Ga", 0.6667, 0.167, 0.557], ["Ga", 0.8353, 0.5014, 0.5577], ["Ga", 0.9982, 0.8333, 0.5575], ["Ga", 0.9994, 0.3326, 0.5572], ["N", 0.0, 0.5, 0.5431], ["N", 0.1667, 0.8333, 0.5431], ["N", 0.0, 0.0, 0.5431], ["N", 0.1667, 0.3333, 0.5431], ["N", 0.3333, 0.6667, 0.5431], ["N", 0.3333, 0.1667, 0.5431], ["N", 0.5, 0.5, 0.5431], ["N", 0.6667, 0.8333, 0.5431], ["N", 0.5, 0.0, 0.5431], ["N", 0.6667, 0.3333, 0.5431], ["N", 0.8333, 0.6667, 0.5431], ["N", 0.8333, 0.1667, 0.5431], ["Ga", 0.0, 0.5, 0.5002], ["Ga", 0.1667, 0.8333, 0.5002], ["Ga", 0.0, 0.0, 0.5002], ["Ga", 0.1667, 0.3333, 0.5002], ["Ga", 0.3333, 0.6667, 0.5002], ["Ga", 0.3333, 0.1667, 0.5002], ["Ga", 0.5, 0.5, 0.5002], ["Ga", 0.6667, 0.8333, 0.5002], ["Ga", 0.5, 0.0, 0.5002], ["Ga", 0.6667, 0.3333, 0.5002], ["Ga", 0.8333, 0.6667, 0.5002], ["Ga", 0.8333, 0.1667, 0.5002], ["N", 0.1667, 0.6667, 0.4862], ["N", 0.3333, 1.0, 0.4862], ["N", 0.1667, 0.1667, 0.4862], ["N", 0.3333, 0.5, 0.4862], ["N", 0.5, 0.8333, 0.4862], ["N", 0.5, 0.3333, 0.4862], ["N", 0.6667, 0.6667, 0.4862], ["N", 0.8333, 1.0, 0.4862], ["N", 0.6667, 0.1667, 0.4862], ["N", 0.8333, 0.5, 0.4862], ["N", 0.0, 0.8333, 0.4862], ["N", 1.0, 0.3333, 0.4862], ["Ga", 0.1667, 0.6667, 0.4434], ["Ga", 0.3333, 1.0, 0.4434], ["Ga", 0.1667, 0.1667, 0.4434], ["Ga", 0.3333, 0.5, 0.4434], ["Ga", 0.5, 0.8333, 0.4434], ["Ga", 0.5, 0.3333, 0.4434], ["Ga", 0.6667, 0.6667, 0.4434], ["Ga", 0.8333, 1.0, 0.4434], ["Ga", 0.6667, 0.1667, 0.4434], ["Ga", 0.8333, 0.5, 0.4434], ["Ga", 0.0, 0.8333, 0.4434], ["Ga", 1.0, 0.3333, 0.4434], ["N", 0.0, 0.5, 0.4294], ["N", 0.1667, 0.8333, 0.4294], ["N", 0.0, 0.0, 0.4294], ["N", 0.1667, 0.3333, 0.4294], ["N", 0.3333, 0.6667, 0.4294], ["N", 0.3333, 0.1667, 0.4294], ["N", 0.5, 0.5, 0.4294], ["N", 0.6667, 0.8333, 0.4294], ["N", 0.5, 0.0, 0.4294], ["N", 0.6667, 0.3333, 0.4294], ["N", 0.8333, 0.6667, 0.4294], ["N", 0.8333, 0.1667, 0.4294], ["Ga", 0.0, 0.5, 0.3866], ["Ga", 0.1667, 0.8333, 0.3866], ["Ga", 0.0, 0.0, 0.3866], ["Ga", 0.1667, 0.3333, 0.3866], ["Ga", 0.3333, 0.6667, 0.3866], ["Ga", 0.3333, 0.1667, 0.3866], ["Ga", 0.5, 0.5, 0.3866], ["Ga", 0.6667, 0.8333, 0.3866], ["Ga", 0.5, 0.0, 0.3866], ["Ga", 0.6667, 0.3333, 0.3866], ["Ga", 0.8333, 0.6667, 0.3866], ["Ga", 0.8333, 0.1667, 0.3866], ["N", 0.1667, 0.6667, 0.3726], ["N", 0.3333, 1.0, 0.3726], ["N", 0.1667, 0.1667, 0.3726], ["N", 0.3333, 0.5, 0.3726], ["N", 0.5, 0.8333, 0.3726], ["N", 0.5, 0.3333, 0.3726], ["N", 0.6667, 0.6667, 0.3726], ["N", 0.8333, 1.0, 0.3726], ["N", 0.6667, 0.1667, 0.3726], ["N", 0.8333, 0.5, 0.3726], ["N", 0.0, 0.8333, 0.3726], ["N", 1.0, 0.3333, 0.3726], ["H", 0.3333, 1.0, 0.3503], ["H", 0.1667, 0.1667, 0.3503], ["H", 0.3333, 0.5, 0.3503], ["H", 0.5, 0.8333, 0.3503], ["H", 0.6667, 0.6667, 0.3503], ["H", 0.6667, 0.1667, 0.3503], ["H", 0.8333, 0.5, 0.3503], ["H", 0.0, 0.8333, 0.3503], ["H", 1.0, 0.3333, 0.3503], ["Ga", 0.0004, 0.5013, 0.0019], ["Ga", 0.1708, 0.8334, 0.9996], ["Ga", 0.0006, 0.9997, 0.9991], ["Ga", 0.1689, 0.3377, 0.9989], ["Ga", 0.334, 0.6676, 0.9998], ["Ga", 0.3338, 0.1636, 0.002], ["Ga", 0.5019, 0.4998, 0.0009], ["Ga", 0.6668, 0.8321, 0.0008], ["Ga", 0.5019, 0.0034, 0.9987], ["Ga", 0.6684, 0.338, 0.0015], ["Ga", 0.8353, 0.6684, 0.0004], ["Ga", 0.8379, 0.1688, 0.9982], ["N", 0.1678, 0.6655, 0.0144], ["N", 0.3357, 0.9993, 0.0148], ["N", 0.1662, 0.1682, 0.0126], ["N", 0.3361, 0.5023, 0.0137], ["N", 0.5017, 0.8356, 0.0134], ["N", 0.4991, 0.3331, 0.0153], ["N", 0.6676, 0.6656, 0.0145], ["N", 0.8345, 0.0012, 0.0133], ["N", 0.6704, 0.1693, 0.0126], ["N", 0.836, 0.5036, 0.0149], ["N", 0.0043, 0.8354, 0.0136], ["N", 0.0019, 0.3347, 0.0143], ["Ga", 0.167, 0.6667, 0.0569], ["Ga", 0.3338, 0.9994, 0.057], ["Ga", 0.1661, 0.167, 0.0563], ["Ga", 0.3335, 0.5004, 0.0565], ["Ga", 0.5001, 0.8338, 0.0564], ["Ga", 0.4999, 0.3335, 0.0574], ["Ga", 0.6667, 0.6663, 0.057], ["Ga", 0.8337, 0.0006, 0.0563], ["Ga", 0.6672, 0.1665, 0.056], ["Ga", 0.8338, 0.5009, 0.0573], ["Ga", 0.001, 0.8338, 0.0564], ["Ga", 0.0001, 0.3332, 0.0567], ["N", 0.0, 0.5, 0.0708], ["N", 0.1667, 0.8333, 0.0708], ["N", 0.0, 0.0, 0.0708], ["N", 0.1667, 0.3333, 0.0708], ["N", 0.3333, 0.6667, 0.0708], ["N", 0.3333, 0.1667, 0.0708], ["N", 0.5, 0.5, 0.0708], ["N", 0.6667, 0.8333, 0.0708], ["N", 0.5, 0.0, 0.0708], ["N", 0.6667, 0.3333, 0.0708], ["N", 0.8333, 0.6667, 0.0708], ["N", 0.8333, 0.1667, 0.0708], ["Ga", 0.0, 0.5, 0.1136], ["Ga", 0.1667, 0.8333, 0.1136], ["Ga", 0.0, 0.0, 0.1136], ["Ga", 0.1667, 0.3333, 0.1136], ["Ga", 0.3333, 0.6667, 0.1136], ["Ga", 0.3333, 0.1667, 0.1136], ["Ga", 0.5, 0.5, 0.1136], ["Ga", 0.6667, 0.8333, 0.1136], ["Ga", 0.5, 0.0, 0.1136], ["Ga", 0.6667, 0.3333, 0.1136], ["Ga", 0.8333, 0.6667, 0.1136], ["Ga", 0.8333, 0.1667, 0.1136], ["N", 0.1667, 0.6667, 0.1277], ["N", 0.3333, 1.0, 0.1277], ["N", 0.1667, 0.1667, 0.1277], ["N", 0.3333, 0.5, 0.1277], ["N", 0.5, 0.8333, 0.1277], ["N", 0.5, 0.3333, 0.1277], ["N", 0.6667, 0.6667, 0.1277], ["N", 0.8333, 1.0, 0.1277], ["N", 0.6667, 0.1667, 0.1277], ["N", 0.8333, 0.5, 0.1277], ["N", 0.0, 0.8333, 0.1277], ["N", 1.0, 0.3333, 0.1277], ["Ga", 0.1667, 0.6667, 0.1705], ["Ga", 0.3333, 1.0, 0.1705], ["Ga", 0.1667, 0.1667, 0.1705], ["Ga", 0.3333, 0.5, 0.1705], ["Ga", 0.5, 0.8333, 0.1705], ["Ga", 0.5, 0.3333, 0.1705], ["Ga", 0.6667, 0.6667, 0.1705], ["Ga", 0.8333, 1.0, 0.1705], ["Ga", 0.6667, 0.1667, 0.1705], ["Ga", 0.8333, 0.5, 0.1705], ["Ga", 0.0, 0.8333, 0.1705], ["Ga", 1.0, 0.3333, 0.1705], ["N", 0.0, 0.5, 0.1845], ["N", 0.1667, 0.8333, 0.1845], ["N", 0.0, 0.0, 0.1845], ["N", 0.1667, 0.3333, 0.1845], ["N", 0.3333, 0.6667, 0.1845], ["N", 0.3333, 0.1667, 0.1845], ["N", 0.5, 0.5, 0.1845], ["N", 0.6667, 0.8333, 0.1845], ["N", 0.5, 0.0, 0.1845], ["N", 0.6667, 0.3333, 0.1845], ["N", 0.8333, 0.6667, 0.1845], ["N", 0.8333, 0.1667, 0.1845], ["Ga", 0.0, 0.5, 0.2273], ["Ga", 0.1667, 0.8333, 0.2273], ["Ga", 0.0, 0.0, 0.2273], ["Ga", 0.1667, 0.3333, 0.2273], ["Ga", 0.3333, 0.6667, 0.2273], ["Ga", 0.3333, 0.1667, 0.2273], ["Ga", 0.5, 0.5, 0.2273], ["Ga", 0.6667, 0.8333, 0.2273], ["Ga", 0.5, 0.0, 0.2273], ["Ga", 0.6667, 0.3333, 0.2273], ["Ga", 0.8333, 0.6667, 0.2273], ["Ga", 0.8333, 0.1667, 0.2273], ["N", 0.1667, 0.6667, 0.2413], ["N", 0.3333, 1.0, 0.2413], ["N", 0.1667, 0.1667, 0.2413], ["N", 0.3333, 0.5, 0.2413], ["N", 0.5, 0.8333, 0.2413], ["N", 0.5, 0.3333, 0.2413], ["N", 0.6667, 0.6667, 0.2413], ["N", 0.8333, 1.0, 0.2413], ["N", 0.6667, 0.1667, 0.2413], ["N", 0.8333, 0.5, 0.2413], ["N", 0.0, 0.8333, 0.2413], ["N", 1.0, 0.3333, 0.2413], ["H", 0.3333, 1.0, 0.2636], ["H", 0.1667, 0.1667, 0.2636], ["H", 0.3333, 0.5, 0.2636], ["H", 0.5, 0.8333, 0.2636], ["H", 0.6667, 0.6667, 0.2636], ["H", 0.6667, 0.1667, 0.2636], ["H", 0.8333, 0.5, 0.2636], ["H", 0.0, 0.8333, 0.2636], ["H", 1.0, 0.3333, 0.2636], ["O", 0.0659, 0.2922, 0.7595], ["Y", 0.1918, 0.4403, 0.7935], ["O", 0.8045, 0.1382, 0.6535], ["O", 0.7987, 0.6393, 0.8393], ["Y", 0.3736, 0.2311, 0.7324], ["O", 0.6792, 0.25, 0.8373], ["O", 0.355, 0.1624, 0.9619], ["O", 0.5519, 0.3557, 0.6986], ["O", 0.503, 0.063, 0.6555], ["O", 0.3697, 0.4541, 0.8246], ["O", 0.8956, 0.3736, 0.9067], ["Y", 0.295, 0.9564, 0.6806], ["O", 0.9139, 0.8981, 0.7447], ["O", 0.838, 0.7007, 0.9058], ["O", 0.4618, 0.5194, 0.6533], ["Y", 0.2545, 0.0629, 0.798], ["O", 0.2583, 0.6132, 0.8338], ["O", 0.1854, 0.7614, 0.7069], ["O", 0.0461, 0.7439, 0.7599], ["Ta", 0.9915, 0.1233, 0.8419], ["O", 0.982, 0.0135, 0.6551], ["O", 0.9612, 0.9277, 0.8564], ["O", 0.4789, 0.8377, 0.8537], ["Ta", 0.0061, 0.3605, 0.9384], ["O", 0.6588, 0.9692, 0.7032], ["O", 0.301, 0.5917, 0.7573], ["Ta", 0.1777, 0.6825, 0.7452], ["Ta", 0.5962, 0.2064, 0.7974], ["O", 0.1698, 0.858, 0.818], ["O", 0.7001, 0.8316, 0.6567], ["Y", 0.6351, 0.5834, 0.6825], ["O", 0.7797, 0.0135, 0.8484], ["Ta", 0.8118, 0.7609, 0.8678], ["Y", 0.9844, 0.6549, 0.8086], ["O", 0.7595, 0.2659, 0.7094], ["Ta", 0.355, 0.8414, 0.9384], ["O", 0.9796, 0.9752, 0.9585], ["O", 0.5759, 0.6968, 0.8134], ["O", 0.6809, 0.811, 0.9608], ["Y", 0.2504, 0.8059, 0.8558], ["O", 0.4954, 0.9978, 0.9582], ["Y", 0.5558, 0.9972, 0.743], ["O", 0.5582, 0.3951, 0.8604], ["Y", 0.8197, 0.5051, 0.929], ["O", 0.1988, 0.0526, 0.7061], ["O", 0.0404, 0.6164, 0.8543], ["Y", 0.0517, 0.4346, 0.8668], ["O", 0.5804, 0.8141, 0.7598], ["O", 0.2037, 0.8254, 0.9609], ["O", 0.1426, 0.8034, 0.6513], ["Ta", 0.4365, 0.6381, 0.8445], ["O", 0.7043, 0.3475, 0.6521], ["O", 0.1548, 0.3014, 0.6536], ["O", 0.1699, 0.3717, 0.9592], ["Y", 0.6992, 0.9244, 0.8006], ["Ta", 0.6153, 0.2335, 0.6849], ["Ta", 0.857, 0.7061, 0.7456], ["O", 0.6299, 0.7355, 0.8682], ["O", 0.3869, 0.1157, 0.8662], ["Ta", 0.8004, 0.0047, 0.6783], ["O", 0.3404, 0.677, 0.959], ["O", 0.9802, 0.4909, 0.9603], ["O", 0.2491, 0.3099, 0.7054], ["Y", 0.3595, 0.5322, 0.9263], ["O", 0.4396, 0.6165, 0.7057], ["O", 0.4511, 0.1311, 0.7665], ["Ta", 0.4788, 0.3161, 0.941], ["O", 0.2768, 0.1308, 0.6539], ["Y", 0.2343, 0.481, 0.6842], ["O", 0.0588, 0.5352, 0.7791], ["Ta", 0.9786, 0.0914, 0.7568], ["O", 0.6631, 0.3758, 0.9626], ["O", 0.2772, 0.8436, 0.9029], ["O", 0.5844, 0.0308, 0.7952], ["O", 0.4992, 0.8087, 0.9129], ["Ta", 0.6308, 0.9255, 0.8836], ["O", 0.8625, 0.595, 0.7157], ["O", 0.7871, 0.6245, 0.7822], ["O", 0.877, 0.196, 0.9586], ["Ta", 0.5729, 0.2366, 0.8711], ["O", 0.9333, 0.035, 0.7977], ["Ta", 0.8302, 0.8348, 0.939], ["O", 0.0838, 0.5065, 0.7173], ["O", 0.1554, 0.476, 0.9104], ["O", 0.4642, 0.2608, 0.8113], ["O", 0.0878, 0.5164, 0.6517], ["O", 0.3779, 0.5269, 0.8783], ["Y", 0.3244, 0.3002, 0.8629], ["O", 0.1719, 0.1548, 0.8297], ["O", 0.3388, 0.8416, 0.7547], ["O", 0.6114, 0.3232, 0.9109], ["Y", 0.9081, 0.3479, 0.7463], ["O", 0.6744, 0.6628, 0.7292], ["O", 0.0734, 0.2269, 0.8758], ["Y", 0.0008, 0.6197, 0.6787], ["O", 0.9659, 0.1004, 0.7056], ["O", 0.7423, 0.3434, 0.777], ["Ta", 0.4874, 0.6307, 0.745], ["O", 0.8046, 0.0977, 0.7566], ["O", 0.0161, 0.3003, 0.8264], ["Ta", 0.1431, 0.1505, 0.6802], ["O", 0.4868, 0.4777, 0.9597], ["O", 0.3652, 0.3294, 0.9127], ["O", 0.1752, 0.1297, 0.7625], ["O", 0.8374, 0.6779, 0.9599], ["O", 0.4677, 0.0934, 0.7107], ["O", 0.6225, 0.0871, 0.8879], ["Y", 0.586, 0.4979, 0.8084], ["O", 0.8251, 0.6431, 0.6558], ["O", 0.7896, 0.9156, 0.9053], ["O", 0.4663, 0.4656, 0.7639]]}, "definitions": "The barrier for holes is the channel's valence edge less the insulator's, and that for electrons is the insulator's conduction edge less the channel's. By our own rule, the glass's valence edge passes over one filled level for every 20 anions, which in oxides usually puts it 0.2 to 0.7 eV under the highest, and with nitrogen can put it further. Its conduction edge passes over up to as many empty levels that are spread over fewer than ten atoms.", "run_times": ["r²SCAN and HSE06 on the channel's crystal (4 atoms): 11 s on 16 vCPUs (Intel Xeon).", "melt, quench and vibrations of the glass with PET-MAD, 6 runs (96 atoms): 1,339 to 1,531 s each on 4 vCPUs (AMD EPYC).", "r²SCAN relaxation of the glass in the DFT code, 6 runs (96 atoms): 94 to 526 s each on 16 vCPUs (AMD EPYC, Intel Xeon).", "levels of the glass in the DFT code, once with HSE06 and twice with dielectric-dependent PBE0, 6 runs (96 atoms): 187 to 313 s each on 16 vCPUs (AMD EPYC, Intel Xeon).", "melt and quench of the insulator on the channel with PET-MAD, 10 runs (279 atoms): 1,312 to 1,697 s each on 16 vCPUs (AMD EPYC).", "r²SCAN relaxation of the stack in the DFT code, 10 runs (369 atoms): 405 to 625 s each on 16 vCPUs (AMD EPYC)."]}